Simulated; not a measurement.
{"material": "amorphous SiO₂/largely crystalline HfO₂ with an oxide layer of Nb, at 3.6×10¹⁴ cations/cm²", "family": "thinner and thicker dipole layers between amorphous silica and largely crystalline hafnia", "design": {"dopant": "Nb", "codopant": null, "share": 50, "cations": 4}, "added_cations_1e14_per_cm2": {"Nb": 3.63}, "method": "Learned potentials made this structure. NEP89 quenched the two films, and PET-MAD relaxed them, and then, with every mass set to 25 u, melted the middle of the stack at 5000 K, held it at 3200 K for 4.5 ps, cooled it to 1400 K in 9 ps and then to 100 K, and relaxed it. r²SCAN at 500 eV (PAW, Γ point, dipole correction) then relaxed it for up to 12 steps, towards 0.12 eV/Å. Atoms tagged 0 stayed where the potentials put them, and those tagged 2 moved as one body. The undoped stacks' and crystalline oxides' values were calculated beforehand in the DFT code, with the same PAW files. A threshold shift is the vacuum step of a blank, which is the same stack with a layer of HfO₂, less this stack's. The blank's layer has as many cations as this one. What HSE06 adds to the blank is taken from a blank with eight. No cell was tested for whether bonds still join the silica to the hafnia.", "check_against_measurements": "At this dose the method failed its check. With La, Al and Y, mean shifts from the blank were 0.165 V off, where predicting no shift gives 0.166, though the three came out in the measured order. From the stack with no layer, which wasn't the check's zero, they were 0.05 V off. The measured values were interpolated or scaled from other doses, and the other elements and quantities are unchecked at this one. No measured shift was compared for Nb.", "limits": "There is no silicon channel, gate metal or fixed charge, and the layer was put at the interface by hand. The potentials have no explicit long-range electrostatics. PET-MAD's energies favour large dipoles more than r²SCAN's do, so it probably exaggerates differences between layers. The slab's free faces can set its gap. The melt's height is fixed by an assumed volume for each oxide, which the added thickness mostly repeats.", "note": "This is one small glass. Its step scatters from glass to glass by 0.6 to 1.2 V, depending on the layer, so only the mean of many is a prediction. A state's shares are as the DFT code divides it among the atoms, and another division would give other shares.", "zero_of_the_shifts": "The blank only adds HfO₂ to HfO₂, which should shift nothing, yet its vacuum step lies 0.21 ± 0.05 V from that of the stack with no layer, for an unknown cause. So the zero of these shifts is unsure by about that much, and those from the blank were mostly more negative than the measured ones.", "threshold_shift_of_all_cells_V": {"mean": -0.245, "standard_error": 0.067, "cells": 128, "mean_from_the_stack_with_no_layer": -0.032}, "r2SCAN": {"vacuum_step_hafnia_less_silica_eV": -1.884, "slab_gap_eV": 3.286, "highest_filled_state_shares": {"Si": 0.04, "O": 0.95, "Hf": 0.01, "Nb": 0.0}, "lowest_empty_state_shares": {"Si": 0.01, "O": 0.32, "Hf": 0.03, "Nb": 0.64}, "threshold_shift_V": 0.723, "largest_force_left_eV_per_angstrom": 0.087, "dopants": {"Nb": {"effective_coordination_number": 4.15, "oxygen_bond_angstrom": 1.875, "share_of_its_oxygens_on_Si": 0.41, "share_of_its_oxygens_on_Hf": 0.53}}, "Si_O_Si_bridges": 41, "oxygens_on_one_Si": 14, "O_O_bonds": 0}, "structure_from_the_learned_potentials": {"cell_angstrom": [10.5, 10.5, 28.0], "elements": "Si Si O O Si O O Si O Si Si Si O O O O Si Si O O O O Si O O O O O Si O Si O O O O O Si O Si O Si O O O O O O O O O Si O Si Si Si Si O Si O O O O O Si Si O O O O O O Si O Hf O Hf O O O O O O O O O Hf O Hf Hf O O O O O O Hf Hf O Hf Hf O O O O O O Hf Hf O Hf Hf Hf O O Hf O Hf O O Hf O Hf O O Hf Hf O Hf O O O O O O Hf O O O O Hf O Hf O O O Nb Nb Nb O Nb O O O O O O O O", "tags": "01100001000110100010110101011010010101101011100000010111000111101101010122212111112121121221121211112112222111212221222222221211222111221122111111111111111111", "positions_angstrom": [[4.136, 7.156, 6.216], [7.082, 10.252, 11.588], [7.655, 3.55, 11.18], [8.192, 3.64, 8.534], [0.783, 10.255, 5.868], [3.46, 0.611, 8.9], [5.888, 6.121, 8.434], [2.159, 6.19, 11.103], [10.328, 5.417, 7.813], [1.398, 2.364, 6.361], [1.23, 7.497, 5.787], [7.159, 9.54, 14.385], [8.352, 9.448, 10.893], [1.045, 3.868, 5.937], [2.682, 2.713, 10.112], [9.166, 0.664, 8.733], [3.33, 0.616, 7.292], [4.938, 7.411, 8.831], [2.519, 7.579, 11.91], [4.761, 0.127, 6.753], [5.595, 2.988, 12.851], [9.501, 2.175, 13.867], [5.347, 4.935, 7.412], [3.036, 0.338, 11.506], [4.253, 4.158, 8.322], [5.768, 9.376, 11.662], [7.31, 9.97, 6.969], [1.343, 6.528, 9.757], [8.736, 7.866, 10.679], [4.71, 5.647, 6.097], [8.786, 3.741, 10.047], [0.608, 2.029, 7.742], [0.932, 1.259, 5.232], [1.047, 0.632, 9.937], [3.703, 7.352, 7.775], [3.284, 5.091, 10.732], [5.804, 9.42, 7.037], [5.22, 3.235, 10.358], [9.449, 3.706, 14.439], [8.168, 1.87, 6.587], [10.458, 1.507, 9.137], [9.794, 10.191, 6.464], [6.613, 8.146, 13.86], [6.718, 1.206, 11.002], [1.122, 5.476, 12.196], [0.265, 6.257, 5.344], [1.03, 7.616, 7.416], [5.348, 8.243, 5.969], [2.071, 10.156, 6.886], [5.714, 8.797, 8.541], [7.937, 3.423, 6.961], [9.984, 2.659, 10.146], [8.584, 0.428, 7.211], [2.59, 1.096, 10.149], [3.835, 3.84, 9.856], [9.999, 5.658, 12.006], [6.418, 3.913, 6.784], [10.377, 4.962, 6.25], [2.784, 7.264, 5.359], [4.591, 7.317, 10.381], [7.372, 7.031, 10.877], [9.516, 5.099, 10.556], [5.409, 5.654, 12.91], [0.256, 6.779, 8.581], [6.292, 2.715, 11.41], [7.622, 0.058, 13.132], [2.973, 2.084, 6.663], [9.519, 7.623, 9.255], [0.846, 8.879, 5.017], [9.38, 4.833, 13.259], [8.918, 4.305, 6.006], [5.004, 4.301, 13.656], [3.596, 0.301, 22.919], [10.216, 7.299, 21.456], [6.082, 2.05, 21.156], [8.8, 5.654, 18.784], [6.08, 5.549, 21.163], [4.707, 7.305, 19.37], [8.302, 3.905, 15.515], [3.331, 4.464, 13.857], [7.151, 1.187, 18.068], [1.449, 6.848, 15.334], [0.83, 9.048, 21.163], [0.458, 3.939, 15.178], [0.828, 5.55, 21.169], [0.83, 7.472, 17.3], [9.945, 2.115, 17.421], [2.303, 2.05, 22.548], [6.72, 4.512, 16.615], [8.844, 3.798, 22.924], [8.805, 2.055, 20.96], [1.992, 9.199, 17.256], [2.16, 0.303, 19.163], [3.558, 2.056, 20.964], [7.626, 6.233, 17.024], [10.215, 3.799, 21.453], [3.427, 2.026, 18.806], [10.377, 5.581, 17.406], [0.779, 3.691, 17.64], [8.603, 2.21, 18.868], [6.08, 9.048, 21.16], [7.185, 9.18, 17.704], [9.966, 3.862, 19.323], [3.556, 9.047, 20.967], [3.594, 3.799, 22.922], [8.802, 5.548, 20.967], [2.302, 5.548, 22.552], [3.31, 9.055, 18.824], [4.721, 8.964, 17.344], [8.752, 8.946, 18.884], [2.302, 9.048, 22.551], [0.763, 0.34, 17.635], [8.844, 0.302, 22.914], [8.843, 7.299, 22.926], [7.551, 9.048, 22.548], [10.071, 7.337, 19.252], [10.219, 0.3, 21.447], [6.403, 3.798, 22.974], [3.553, 5.548, 20.966], [7.553, 2.05, 22.544], [3.593, 7.298, 22.921], [4.968, 0.3, 21.449], [6.405, 0.301, 22.974], [1.153, 3.798, 22.98], [3.612, 5.388, 18.797], [7.551, 5.548, 22.551], [7.519, 7.233, 19.317], [5.825, 7.384, 11.999], [1.156, 0.3, 22.974], [1.153, 7.301, 22.983], [6.403, 7.3, 22.976], [0.491, 9.962, 12.92], [4.615, 1.67, 17.139], [0.495, 0.438, 15.524], [4.965, 3.799, 21.448], [8.805, 9.045, 20.965], [7.576, 3.943, 18.4], [2.318, 7.066, 18.579], [0.831, 2.051, 21.16], [4.966, 7.297, 21.45], [3.173, 9.443, 14.01], [6.108, 7.436, 17.888], [4.722, 0.226, 19.249], [4.685, 3.704, 19.316], [8.693, 9.555, 15.027], [5.742, 0.215, 17.252], [1.979, 5.114, 15.004], [9.856, 0.299, 14.183], [1.959, 2.02, 17.332], [2.313, 9.392, 12.549], [10.03, 9.034, 17.349], [5.506, 4.101, 15.154], [5.108, 5.679, 17.398], [6.229, 10.387, 15.43], [2.187, 3.877, 19.047], [9.7, 7.262, 11.898], [9.768, 0.3, 19.266], [2.541, 4.785, 16.697]]}, "structure_after_r2SCAN": {"cell_angstrom": [10.5, 10.5, 28.0], "elements": "Si Si O O Si O O Si O Si Si Si O O O O Si Si O O O O Si O O O O O Si O Si O O O O O Si O Si O Si O O O O O O O O O Si O Si Si Si Si O Si O O O O O Si Si O O O O O O Si O Hf O Hf O O O O O O O O O Hf O Hf Hf O O O O O O Hf Hf O Hf Hf O O O O O O Hf Hf O Hf Hf Hf O O Hf O Hf O O Hf O Hf O O Hf Hf O Hf O O O O O O Hf O O O O Hf O Hf O O O Nb Nb Nb O Nb O O O O O O O O", "tags": "01100001000110100010110101011010010101101011100000010111000111101101010122212111112121121221121211112112222111212221222222221211222111221122111111111111111111", "positions_angstrom": [[4.136, 7.156, 6.216], [7.176, 10.188, 11.591], [7.628, 3.547, 11.122], [8.192, 3.64, 8.534], [0.783, 10.255, 5.868], [3.46, 0.611, 8.9], [5.888, 6.121, 8.434], [2.203, 6.136, 11.065], [10.328, 5.417, 7.813], [1.398, 2.364, 6.361], [1.23, 7.497, 5.787], [7.379, 9.36, 14.317], [8.425, 9.374, 10.891], [1.045, 3.868, 5.937], [2.638, 2.718, 10.084], [9.166, 0.664, 8.733], [3.33, 0.616, 7.292], [4.938, 7.411, 8.831], [2.592, 7.488, 11.901], [4.761, 0.127, 6.753], [5.675, 2.849, 12.8], [9.731, 1.974, 13.716], [5.347, 4.935, 7.412], [3.102, 0.37, 11.489], [4.253, 4.158, 8.322], [5.846, 9.333, 11.706], [7.31, 9.97, 6.969], [1.368, 6.495, 9.736], [8.785, 7.794, 10.703], [4.71, 5.647, 6.097], [8.797, 3.725, 10.033], [0.608, 2.029, 7.742], [0.932, 1.259, 5.232], [1.053, 0.614, 9.935], [3.703, 7.352, 7.775], [3.354, 5.062, 10.709], [5.804, 9.42, 7.037], [5.188, 3.057, 10.316], [9.637, 3.475, 14.342], [8.168, 1.87, 6.587], [10.466, 1.494, 9.134], [9.794, 10.191, 6.464], [6.79, 7.984, 13.792], [6.848, 1.135, 10.977], [1.181, 5.396, 12.152], [0.265, 6.257, 5.344], [1.03, 7.616, 7.416], [5.348, 8.243, 5.969], [2.071, 10.156, 6.886], [5.714, 8.797, 8.541], [7.937, 3.423, 6.961], [9.985, 2.637, 10.152], [8.584, 0.428, 7.211], [2.589, 1.098, 10.143], [3.847, 3.786, 9.84], [10.057, 5.57, 12.004], [6.418, 3.913, 6.784], [10.377, 4.962, 6.25], [2.784, 7.264, 5.359], [4.612, 7.331, 10.382], [7.408, 6.974, 10.831], [9.541, 5.069, 10.548], [5.547, 5.534, 12.792], [0.256, 6.779, 8.581], [6.329, 2.619, 11.339], [7.776, -0.046, 13.118], [2.973, 2.084, 6.663], [9.546, 7.608, 9.27], [0.846, 8.879, 5.017], [9.49, 4.671, 13.236], [8.918, 4.305, 6.006], [5.163, 4.197, 13.571], [3.942, 0.002, 22.811], [10.562, 6.999, 21.347], [6.428, 1.75, 21.047], [9.108, 5.347, 18.664], [6.425, 5.249, 21.054], [5.044, 7.033, 19.271], [8.499, 3.552, 15.448], [3.499, 4.308, 13.746], [7.511, 0.885, 17.999], [1.664, 6.643, 15.241], [1.176, 8.748, 21.055], [0.648, 3.71, 15.06], [1.174, 5.25, 21.06], [1.134, 7.185, 17.218], [10.264, 1.836, 17.299], [2.649, 1.75, 22.439], [6.946, 4.18, 16.562], [9.19, 3.498, 22.816], [9.151, 1.755, 20.852], [2.301, 8.899, 17.151], [2.508, 0.016, 19.03], [3.904, 1.757, 20.855], [7.896, 5.883, 16.92], [10.561, 3.5, 21.344], [3.745, 1.759, 18.695], [10.666, 5.29, 17.3], [1.095, 3.402, 17.514], [8.958, 1.922, 18.768], [6.426, 8.749, 21.052], [7.488, 8.903, 17.635], [10.319, 3.567, 19.216], [3.902, 8.748, 20.858], [3.94, 3.499, 22.814], [9.148, 5.248, 20.859], [2.648, 5.248, 22.444], [3.63, 8.749, 18.709], [5.034, 8.683, 17.242], [9.083, 8.663, 18.771], [2.647, 8.748, 22.442], [1.097, 0.053, 17.496], [9.19, 0.002, 22.806], [9.189, 6.999, 22.817], [7.897, 8.748, 22.44], [10.4, 7.049, 19.143], [10.565, -0.0, 21.339], [6.749, 3.498, 22.865], [3.899, 5.248, 20.857], [7.898, 1.75, 22.436], [3.939, 6.998, 22.812], [5.314, 0.0, 21.341], [6.751, 0.001, 22.865], [1.499, 3.498, 22.871], [3.92, 5.109, 18.712], [7.896, 5.248, 22.442], [7.855, 6.935, 19.192], [5.891, 7.317, 11.971], [1.502, 0.0, 22.865], [1.499, 7.001, 22.875], [6.748, 7.0, 22.868], [0.641, 9.798, 12.79], [4.997, 1.474, 17.087], [0.732, 0.201, 15.402], [5.311, 3.499, 21.34], [9.151, 8.746, 20.857], [7.907, 3.639, 18.335], [2.643, 6.786, 18.494], [1.177, 1.751, 21.052], [5.311, 6.997, 21.341], [3.302, 9.374, 13.946], [6.428, 7.148, 17.78], [5.07, -0.07, 19.149], [5.02, 3.425, 19.217], [8.921, 9.312, 14.911], [6.058, -0.047, 17.227], [2.148, 4.907, 14.892], [10.05, 0.105, 14.086], [2.282, 1.734, 17.21], [2.485, 9.328, 12.461], [10.327, 8.728, 17.216], [5.729, 4.056, 15.048], [5.391, 5.398, 17.341], [6.487, 10.188, 15.4], [2.522, 3.584, 18.917], [9.72, 7.171, 11.933], [10.126, 0.0, 19.15], [2.778, 4.549, 16.56]]}, "run_times": ["melt and quench of 2 cells with the learned potential PET-MAD, 64 runs (158 atoms): 1,985 to 5,702 s each on 4 vCPUs (AMD EPYC, Intel Xeon).", "r²SCAN relaxation, 128 runs (158 atoms): 85 to 743 s each on 16 vCPUs (AMD EPYC, Intel Xeon).", "HSE06 single point, 4 runs (158 atoms): 402 to 542 s each on 16 vCPUs (AMD EPYC)."]}